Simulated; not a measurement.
{"formula": "RhZn3Ga", "space_group": "P2_13", "property": "orbital make-up of the electronic states", "method": {"name": "r²SCAN, with Löwdin's projections of the states", "program": "our DFT code", "known_error": "In our tests on 61 crystals, our DFT code and VASP agreed within 0.05 eV on a centre and 1 point on a share nine times in ten, but another choice of orbitals often changes a share by 10 to 60% of itself, and typically moves a centre by 0.1 eV, or by 0.3 for an early metal's d and 0.7 for a metal's p."}, "notes": ["Our DFT code projects the states on free atoms' orbitals, made orthogonal by Löwdin's method, and our own script averages over energy, so counts and shares are approximate.", "A shell's centre is the mean energy of the middle 80% of its filled states, over all its element's atoms, and its marks are the means around their 10% and 90% points. Its count includes its share of the bonds, so a formally empty shell has one too.", "In our tests against measurement (in arXiv:1505.05245 and arXiv:2007.11150), r²SCAN put the d states of Zn and Cd 1.6 to 3.2 eV too high.", "Energies are from the Fermi level, and states are counted down to −12 eV, or −17 for Zn 3d, Ga 4s and Ga 4p. A shell may have gaps between its marks, so its centre is a mean and needn't be a level. Weight in a distant band can pull a mark far out, and the centre too.", "Densities of states are of both spins, and are converged to about 5%, except beside narrow peaks and in dips. Those at the Fermi level are averaged over about 0.1 eV, so beside a steep edge they take in its tail."], "caution": "Some of these results are doubtful; see the notes after them.", "values": {"filled_shells": {"Rh 4d": {"electrons_per_atom": 8.7, "centre_eV": -2.87, "lower_mark_eV": -5.3, "upper_mark_eV": -1.3}, "Zn 3d": {"electrons_per_atom": 10.0, "centre_eV": -7.77, "lower_mark_eV": -8.3, "upper_mark_eV": -7.2}, "Ga 4s": {"electrons_per_atom": 1.3, "centre_eV": -7.67, "lower_mark_eV": -10.1, "upper_mark_eV": -2.7}, "Ga 4p": {"electrons_per_atom": 3.0, "centre_eV": -4.28, "lower_mark_eV": -8.2, "upper_mark_eV": -1.1}}, "states_at_the_fermi_level_per_eV_per_atom": 0.21, "mean_states_per_eV_per_atom_in_ranges_from_the_fermi_level": {"−1.5 to 0 eV": 0.38, "−0.3 to 0 eV": 0.27, "0 to 0.3 eV": 0.15, "0 to 1.5 eV": 0.24}, "shares_at_the_fermi_level_percent": {"Rh 4d": 26, "Ga 4p": 18, "Ga 4s": 6, "Zn 3d": 2, "the rest": 49}, "states_at_the_fermi_level_per_eV_per_atom_of_its_element": {"Rh 4d": 0.28, "Zn 3d": 0.006, "Ga 4s": 0.059, "Ga 4p": 0.19}}, "structure": {"cell": {"a": 6.58}, "sites": [["Rh", "4a", 0.3105, 0.3105, 0.3105], ["Zn", "12b", 0.0405, 0.6218, 0.1983], ["Ga", "4a", 0.9357, 0.9357, 0.9357]], "relaxed_in": "r²SCAN", "starting_structure": "a calculated one from the Alexandria database"}, "ground_state": {"method": "r²SCAN", "program": "our DFT code", "energy_above_hull_meV_per_atom": 37, "magnetic_order": "none"}, "notes_on_the_results": {"notes": ["Within 1.5 eV of the Fermi level the density of states, per eV and atom and averaged over about 0.1 eV, is highest (0.63) at the lower end of that range. Within 1.5 eV of the Fermi level it is lowest (0.15) at +0.20 eV.", "The rest of the states lies in shells that aren't named, such as most elements' outer s, or in no orbital, as between the atoms. At the Fermi level it is so large that the named shells are a poor description. Most metals' empty p shells aren't projected on, so their neighbours' counts and shares take in part of that weight."]}, "run_times": {"this_property": ["Our DFT code, r²SCAN single point with density of states (20 atoms, 6×6×6 k-mesh, 10×10×10 k-mesh for the density of states): 51 s on 16 vCPUs (Intel Xeon)."]}}